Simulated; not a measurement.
{"formula": "Mg4HfAu5", "space_group": "P4/mmm", "property": "optical response and colour of a metal", "method": {"name": "r²SCAN", "program": "dft", "known_error": "In our tests on 21 metals, its reflectance near 633 nm missed the measured one by 4 percentage points in the median, but by 19 to 28 in copper, TiN and AuAl₂, and in an earlier test by 38 in VN."}, "notes": ["The spectrum is that of independent particles, without local fields or spin–orbit coupling. The free electrons' damping isn't calculated, but taken as 0.1 eV. The transitions between bands are smeared by 0.1 eV, and their lifetimes, which would smooth peaks and dips, are left out.", "A reflectance is a flat surface's at normal incidence, and the colour is that of its mirror reflection in daylight. They and ε are means over polarisations. The film is free-standing and has that mean ε, and the sunlight is AM1.5G. The sphere is far smaller than the wavelength, and a value for a range is a mean over photon energy.", "r²SCAN puts the filled d bands of Au too high, so any transitions from them begin too low, in a true metal by some tenths of an eV. These are the figures of the magnetic order that is given, and can change much with that order. The plasma energy and colour can be far off if the moments are false.", "The lowest plasmon is taken as the first energy at which ε₁ rises through zero with an ε₂ under 2, or under 5 if that zero is sharp.", "The remaining notes are on the crystal's structure and ground state.", "r²SCAN can give a metal moments that are too large, or that the real one lacks, and can choose the wrong order."], "caution": "The crystal's structure or ground state is in some doubt; see the notes after the results.", "structure": {"cell": {"a": 3.237, "c": 17.048}, "sites": [["Mg", "2g", 0, 0, 0.2075], ["Mg", "2g", 0, 0, 0.4027], ["Hf", "1a", 0, 0, 0], ["Au", "1d", 0.5, 0.5, 0.5], ["Au", "2h", 0.5, 0.5, 0.1065], ["Au", "2h", 0.5, 0.5, 0.3053]], "relaxed_in": "r²SCAN", "starting_structure": "a calculated one from the Alexandria database"}, "values": {"unscreened_plasma_energy_of_free_electrons_eV": 6.7, "least_unscreened_plasma_energy_over_polarisations_eV": 5.91, "polarisation_of_plasmon_and_onset": "across c", "lowest_plasmon_eV": null, "interband_onset_eV": null, "reflectance_percent": {"450 nm": 72, "550 nm": 78, "633 nm": 78, "650 nm": 79}, "permittivity_at_633_nm": {"ε1": -20, "ε2": 16}, "interband_ε2": {"0.5 eV": 114, "0.75 eV": 55, "1 eV": 33, "1.25 eV": 25, "1.5 eV": 24, "2 eV": 15, "3 eV": 6.3, "5 eV": 4.6}, "plasmonic_quality_−ε1/ε2_at_633_nm": 1.3, "colour_CIELAB": {"L*": 90, "a*": -1, "b*": 4, "C*": 4}, "sunlight_absorbed_by_an_opaque_piece_percent": 21, "daylight_through_a_10_nm_film_percent": 26, "width_of_hyperbolic_range_eV": 0.0, "absorption_of_a_small_sphere_in_water_um2_per_um3": {"400 to 700 nm": 16, "700 to 1350 nm": 2.9}, "mean_interband_ε2_from_800_to_2500_nm": 44}, "ground_state": {"method": "r²SCAN", "program": "dft", "energy_above_hull_meV_per_atom": 19, "magnetic_order": "ferromagnetic", "kind_of_order_is_decided_in_this_method": false}, "notes_on_the_results": {"notes": ["The free electrons' plasma energy is 6.70 eV (7.1 across c and 5.9 along c). The plasmon is given for light polarised across c, where the crystal conducts best. That polarisation's ε₁ first rises through zero at 10.09 eV, but with an ε₂ of 2.1 that is too damped to count as a plasmon. With such a loss a zero counts only if its width is under a fifth of its energy, and this one's width is more than that energy. That polarisation has no plasmon up to 21 eV.", "Up to 8 eV, the mean ε₂ of the transitions between bands has a local peak of 4.8 at 5.2 eV. For light polarised across c, the ε₂ of the transitions between bands is already over 1 at 0.3 eV, the lowest energy that is looked at, so no onset is given.", "Between 0.5 and 5 eV, a small sphere of it in water absorbs with its most prominent peak at 3.78 eV, where its cross-section for each volume is 138 μm² per μm³ and ε is −3.4 + 2.1i for the polarisation that absorbs most. The sphere's plasmon needs ε₁ near −3.5 and a small ε₂.", "From 4.37 eV to 5.21 eV, ε₁ is negative for one polarisation and positive for another, and that is the widest of several such stretches. But to count as hyperbolic it has to be larger in size than ε₂ in both, and no such range is 0.05 eV wide. Within that stretch it comes nearest at 4.77 eV, where ε is −0.68 + 3.8i across c and 0.79 + 4.5i along c.", "The remaining notes are on the crystal's structure and ground state.", "The magnetic order is undecided, since the lowest states are too close to rank with confidence."]}, "run_times": {"this_property": ["r²SCAN single point with independent-particle optics (10 atoms, 484 k-points, 242-point k-mesh for the optics, 142 bands, k·p interpolation between the k-points, spin-polarised): 2.9 min on 4 vCPUs (AMD EPYC)."]}}